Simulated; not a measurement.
{"formula": "CuZn", "space_group": "Pm-3m", "property": "relaxed structure and ground state", "method": {"name": "BEEF-vdW", "program": "VASP 6.6.1", "in_general": "The crystal is relaxed with density functional theory in VASP, a plane-wave PAW code, using BEEF-vdW, a nonlocal van der Waals functional that was trained on molecules, solids and surfaces, with spin. DFT starts from a learned potential's guess (PET-MAD or PET-OMat) where that lies near the starting structure, and from the starting structure too where the guess goes far. A few collinear magnetic orders are tried wherever a moment survives, and the relaxation keeps the starting symmetry unless such an order lowers it. All this is at 0 K, for perfectly ordered crystals, without zero-point energy, spin–orbit coupling or a Hubbard U. VASP gives the energies, forces and stresses, and our own optimiser moves the atoms and the cell, with the stress corrected for the finite cutoff."}, "values": {"volume_Å3_per_atom": 13.4, "density_g_per_cm3": 7.99, "formation_energy_eV_per_atom": -0.085, "band_gap_eV": 0.0, "magnetic_order": "none"}, "structure": {"cell": {"a": 2.993}, "sites": [["Cu", "1a", 0, 0, 0], ["Zn", "1b", 0.5, 0.5, 0.5]], "relaxed_in": "BEEF-vdW", "starting_structure": "a measured one from the Crystallography Open Database", "before_relaxation": {"space_group": "Pm-3m", "cell": {"a": 2.945}, "sites": [["Cu", "1a", 0, 0, 0], ["Zn", "1b", 0.5, 0.5, 0.5]]}}, "measured": ["Measured at an unlisted temperature: a = 2.945 Å (Wyckoff, Crystal Structures, volume 1, 1963; COD 9008814). The relaxed volume is 5.0% larger."], "notes_on_the_results": {"notes": ["Relaxed CuZn: space group Pm-3m, 2 atoms in the primitive cell, 13.40 Å³ per atom, 7.99 g/cm³", "Neighbours: Cu has 8 Zn at 2.59 Å and 6 Cu at 2.99 Å. Zn has 8 Cu at 2.59 Å and 6 Zn at 2.99 Å.", "Formation energy: −0.085 eV per atom, from fcc Cu (space group Fm-3m) and hcp Zn (space group P6_3/mmc).", "Magnetism: no moments. No lower state came from starting with parallel spins.", "Band gap (BEEF-vdW): none, so it is a metal. The density of states at the Fermi level, averaged over about 0.1 eV, is 0.26 per eV per atom."]}, "run_times": {"this_calculation": ["VASP, BEEF-vdW single point, 3 runs (2 atoms, light settings): from 9 s (256 k-points, spin-polarised) to 11 s (1,458 k-points, spin-polarised) on 16 vCPUs, summing to 30 s.", "The learned potential PET-OMat, finite-difference Hessian to precondition DFT's relaxation, 2 runs (2 atoms): 8 to 9 s each on 4 vCPUs (Intel Xeon).", "VASP, BEEF-vdW relaxation, 2 runs (2 atoms, 3 steps): 33 s (2,048 k-points) and 36 s (4,394 k-points) on 16 vCPUs (AMD EPYC).", "VASP, BEEF-vdW single point with band energies (2 atoms, 1,458 k-points, bands at 146 k-points): 23 s on 16 vCPUs (AMD EPYC).", "Together these used 34 vCPU-minutes."]}}